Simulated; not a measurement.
{"formula": "TiNbIn", "space_group": "P6_3/mmc", "property": "optical response and colour of a metal", "method": {"name": "r²SCAN", "program": "dft", "known_error": "In our tests on 21 metals, its reflectance near 633 nm missed the measured one by 4 percentage points in the median, but by 19 to 28 in copper, TiN and AuAl₂, and in an earlier test by 38 in VN."}, "notes": ["The spectrum is that of independent particles, without local fields or spin–orbit coupling. The free electrons' damping isn't calculated, but taken as 0.1 eV. The transitions between bands are smeared by 0.1 eV, and their lifetimes, which would smooth peaks and dips, are left out.", "A reflectance is a flat surface's at normal incidence, and the colour is that of its mirror reflection in daylight. They and ε are means over polarisations. The film is free-standing and has that mean ε, and the sunlight is AM1.5G. The sphere is far smaller than the wavelength, and a value for a range is a mean over photon energy.", "The lowest plasmon is taken as the first energy at which ε₁ rises through zero with an ε₂ under 2, or under 5 if that zero is sharp. The strongest peak of energy loss can lie far higher. Over 8 eV ε₁ often grazes zero, so the plasmon can be many eV wide, and another zero could have counted. Its energy hasn't been tested against measurement."], "values": {"unscreened_plasma_energy_of_free_electrons_eV": 3.01, "least_unscreened_plasma_energy_over_polarisations_eV": 2.64, "polarisation_of_plasmon_and_onset": "along c", "lowest_plasmon_eV": 16.61, "interband_onset_eV": null, "reflectance_percent": {"450 nm": 51, "550 nm": 58, "633 nm": 57, "650 nm": 57}, "permittivity_at_633_nm": {"ε1": 1.4, "ε2": 26}, "interband_ε2": {"0.5 eV": 60, "0.75 eV": 33, "1 eV": 37, "1.25 eV": 29, "1.5 eV": 26, "2 eV": 25, "3 eV": 16, "5 eV": 5.8}, "colour_CIELAB": {"L*": 80, "a*": -2, "b*": 5, "C*": 5}, "sunlight_absorbed_by_an_opaque_piece_percent": 43, "daylight_through_a_10_nm_film_percent": 19, "width_of_hyperbolic_range_eV": 0.0, "absorption_of_a_small_sphere_in_water_um2_per_um3": {"400 to 700 nm": 13, "700 to 1350 nm": 4.3}, "mean_interband_ε2_from_800_to_2500_nm": 34}, "structure": {"cell": {"a": 4.772, "c": 5.611}, "sites": [["Ti", "2c", "1/3", "2/3", 0.25], ["Nb", "2a", 0, 0, 0], ["In", "2d", "1/3", "2/3", 0.75]], "relaxed_in": "r²SCAN", "starting_structure": "a guess, made by putting other elements into another crystal's structure, and relaxing or resizing it with learned potentials"}, "ground_state": {"method": "r²SCAN", "program": "dft", "energy_above_hull_meV_per_atom": 0, "magnetic_order": "none"}, "notes_on_the_results": {"notes": ["The free electrons' plasma energy is 3.01 eV (2.6 across c and 3.6 along c). The plasmon is given for light polarised along c, where the crystal conducts best. That polarisation's ε₁ first rises through zero at 1.35 eV, but with an ε₂ of 20 that is too damped to count as a plasmon. The lowest zero that is sharp, or has little loss, is the plasmon at 16.61 eV.", "Up to 8 eV, the mean ε₂ of the transitions between bands has a local peak of 10 at 6.6 eV. For light polarised along c, the ε₂ of the transitions between bands is already over 1 at 0.3 eV, the lowest energy that is looked at, so no onset is given. A clear window, in which it stays under 1 just above the plasmon, is looked for only where the plasmon lies under 5 eV.", "At 633 nm, by axis, ε is −1.6 + 29i across c and 7.5 + 20i along c. Depending on the polarisation, it reflects 61% across c and 50% along c, a contrast of 11 points.", "The absorption of a small sphere of it in water has no strong, clear peak between 0.5 and 5 eV, but rises to 80 μm² per μm³ by 5 eV. The sphere's plasmon needs ε₁ near −3.5 and a small ε₂.", "From 0.37 eV to 1.35 eV, ε₁ is negative for one polarisation and positive for another, and that is the widest of several such stretches. But to count as hyperbolic it has to be larger in size than ε₂ in both, and no such range is 0.05 eV wide. Within that stretch it comes nearest at 0.71 eV, where ε is 14 + 29i across c and −24 + 54i along c."]}, "run_times": {"this_property": ["r²SCAN single point with independent-particle optics (6 atoms, 648 k-points, 53 empty bands): 7.4 min on 4 vCPUs (AMD EPYC)."]}}